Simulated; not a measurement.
{"material": "Sr(111) on B-ended ZrB₂(0001) (aluminium diboride structure)", "family": "metal films on borides", "design": {"metal": "Sr(111)", "substrate": "ZrB2(0001):B"}, "interface": "Sr(111) on B-ended ZrB₂(0001) (aluminium diboride structure)", "metal_structure": "fcc", "model": "A clean film on a clean face, at 0 K. It is strained to a common cell with at least six of its atoms to a layer, and never to a smaller one or a multiple of that, even where the two lattices match, so it usually meets the face at many different sites. The work of adhesion is the work to part them, or twice the metal's surface energy if that is less. The contact angle follows from it by the Young–Dupré equation.", "method": "r²SCAN+rVV10 with PAW at 450 eV, in the DFT code. The learned potential PET-MAD searched for the face's reconstruction and the film's placing, and DFT relaxed the lowest that it found, with the ceramic's lower half held and the film's outer layers rigid. There is no dipole correction. Each material's crystal and surface energy, and an insulator's band edges, were calculated once beforehand, and aren't among this design's timed runs.", "check_against_measurements": {"summary": "The work of adhesion was compared with published wetting, mostly read at second hand (Samsonov 1973, Passerone 2006 and 2007, and others). Nearly all is of liquid drops, whose works were divided by 0.78, the median ratio of the liquids' measured tensions to the calculated surface energies. On 18 pairs, changes were 1.21 J/m² off, against 1.36 for predicting none. All 18 were calculated to wet fully, though 13 were measured at over 90°, perhaps on oxidised faces. Each value is then twice the metal's surface energy, whatever the substrate. With one disputed pair, Cu on TiB₂, the method is no better than predicting no change. The height is unchecked. Those pairs are all on TiB₂, ZrB₂ and HfB₂, so the other borides are unchecked, as are films of Sb, Bi and compounds.", "properties": {"work of adhesion": {"bar": "missed, with an error in a change of 1.21 J/m² where at most 0.45 was allowed, and 55% of signs right where 80% were needed", "least_change_taken_as_resolved": "1.3 J/m²"}}}, "known_limit": "The work to part is the strained film's, while the metal's surface energy is the unstrained one. The contact angle, the cap on the work of adhesion and any interface energy therefore mix the two, and may be biased where the strain changes the film's area by over 5%, as it does in this cell. The size of that bias wasn't calculated.", "caution": "Some of these results are doubtful; see the notes after them.", "work_of_adhesion_J_per_m2": 0.86, "work_to_part_J_per_m2": 3.53, "work_to_part_before_sides_relax_J_per_m2": 3.85, "work_to_part_by_PET_MAD_J_per_m2": 2.73, "given_back_as_sides_relax_J_per_m2": {"film": 0.22, "ceramic": 0.1}, "contact_angle_degrees": 0, "metal_surface_energy_J_per_m2": 0.43, "ceramic_surface_energy_mean_of_both_faces_J_per_m2": 4.35, "first_layer_above_highest_ceramic_atom_angstrom": 2.18, "first_layer_to_nearest_ceramic_atom": {"Sr–B": {"least_angstrom": 2.67, "mean_angstrom": 2.7, "film_atoms": 7, "film_atoms_near_the_least": 7, "near_means_within_angstrom": 0.35}, "Sr–Zr": {"least_angstrom": 3.94, "mean_angstrom": 4.03, "film_atoms": 7, "film_atoms_near_the_least": 7, "near_means_within_angstrom": 0.35}}, "in_the_top_angstrom_of_a_cell_of_the_bare_face": "2 B", "area_angstrom2": 104.0, "film_principal_strains": [-0.0342, -0.0342], "angle_as_laid_between_film_shortest_in_plane_bond_and_face_shortest_repeat_degrees": 10.9, "k_mesh": [3, 3, 1], "structure_relaxed_by_PET_MAD": {"cell_angstrom": [[-9.492, 5.48, 0.0], [-9.492, -5.48, 0.0], [0.0, 0.0, 32.853]], "elements": ["B", "B", "B", "B", "B", "B", "B", "B", "B", "B", "B", "B", "B", "B", "B", "B", "B", "B", "B", "B", "B", "B", "B", "B", "Zr", "Zr", "Zr", "Zr", "Zr", "Zr", "Zr", "Zr", "Zr", "Zr", "Zr", "Zr", "B", "B", "B", "B", "B", "B", "B", "B", "B", "B", "B", "B", "B", "B", "B", "B", "B", "B", "B", "B", "B", "B", "B", "B", "Zr", "Zr", "Zr", "Zr", "Zr", "Zr", "Zr", "Zr", "Zr", "Zr", "Zr", "Zr", "B", "B", "B", "B", "B", "B", "B", "B", "B", "B", "B", "B", "B", "B", "B", "B", "B", "B", "B", "B", "B", "B", "B", "B", "Zr", "Zr", "Zr", "Zr", "Zr", "Zr", "Zr", "Zr", "Zr", "Zr", "Zr", "Zr", "Sr", "Sr", "Sr", "Sr", "Sr", "Sr", "Sr", "Sr", "Sr", "Sr", "Sr", "Sr", "Sr", "Sr", "Sr", "Sr", "Sr", "Sr", "Sr", "Sr", "Sr", "Sr", "Sr", "Sr", "Sr", "Sr", "Sr", "Sr"], "positions_angstrom": [[-15.849, -1.837, 14.275], [-12.655, -1.868, 14.403], [-11.029, 0.934, 14.402], [-11.068, -4.595, 14.164], [-9.461, -1.848, 14.275], [-7.883, 0.927, 14.179], [-17.425, 0.929, 14.165], [-6.347, -1.811, 14.184], [-4.745, 0.889, 14.184], [-14.27, 0.94, 14.403], [-12.647, 3.689, 14.28], [-9.462, 3.671, 14.164], [-14.273, -0.93, 14.401], [-11.034, -0.936, 14.4], [-9.455, 1.841, 14.273], [-9.467, -3.665, 14.178], [-7.881, -0.924, 14.164], [-6.35, 1.813, 14.168], [-15.844, 1.852, 14.275], [-4.745, -0.882, 14.174], [-3.168, 1.794, 14.274], [-12.649, 1.873, 14.402], [-11.069, 4.596, 14.18], [-7.93, 4.557, 14.18], [-15.804, 0.005, 12.549], [-12.654, 0.002, 12.626], [-11.077, 2.729, 12.551], [-11.081, -2.729, 12.55], [-9.502, -0.001, 12.55], [-7.907, 2.742, 12.485], [-7.907, -2.738, 12.486], [-6.326, 0.001, 12.48], [-4.74, 2.754, 12.55], [-14.227, 2.732, 12.551], [-3.163, 0.001, 12.488], [-9.49, 5.482, 12.479], [-6.318, 3.66, 10.735], [-12.655, -1.816, 10.752], [-11.08, 0.91, 10.752], [-1.583, 0.922, 10.724], [-9.498, -1.821, 10.735], [-7.915, 0.912, 10.725], [-7.901, -4.567, 10.724], [-6.32, -1.83, 10.725], [-4.743, 0.922, 10.725], [-14.228, 0.911, 10.752], [-3.162, -1.834, 10.736], [-9.495, 3.65, 10.724], [-14.229, -0.908, 10.752], [-11.08, -0.909, 10.752], [-9.498, 1.822, 10.736], [-9.496, -3.648, 10.725], [-7.915, -0.911, 10.724], [-6.321, 1.832, 10.724], [-6.318, -3.657, 10.735], [-4.742, -0.92, 10.725], [-3.163, 1.836, 10.735], [-12.654, 1.818, 10.752], [-1.582, -0.92, 10.726], [-7.901, 4.569, 10.725], [-15.82, 0.0, 8.962], [-12.656, -0.0, 8.962], [-11.074, 2.74, 8.962], [-11.074, -2.74, 8.962], [-9.492, 0.0, 8.962], [-7.91, 2.74, 8.962], [-7.91, -2.74, 8.962], [-6.328, -0.0, 8.962], [-4.746, 2.74, 8.962], [-4.746, -2.74, 8.962], [-3.164, -0.0, 8.962], [0.0, 0.0, 8.962], [-15.819, -1.826, 7.189], [-12.655, -1.826, 7.189], [-11.074, 0.914, 7.189], [-11.074, -4.566, 7.189], [-9.492, -1.826, 7.189], [-7.91, 0.914, 7.189], [-7.91, -4.566, 7.189], [-6.328, -1.826, 7.189], [-4.746, 0.914, 7.189], [-14.237, 0.914, 7.189], [-3.164, -1.826, 7.189], [-9.492, 3.654, 7.189], [-14.238, -0.914, 7.189], [-11.074, -0.914, 7.189], [-9.493, 1.826, 7.189], [-9.493, -3.654, 7.189], [-7.911, -0.914, 7.189], [-6.329, 1.826, 7.189], [-6.329, -3.654, 7.189], [-4.747, -0.914, 7.189], [-3.165, 1.826, 7.189], [-12.656, 1.826, 7.189], [-1.583, -0.914, 7.189], [-7.911, 4.566, 7.189], [-15.82, 0.0, 5.5], [-12.656, 0.0, 5.5], [-11.074, 2.74, 5.5], [-11.074, -2.74, 5.5], [-9.492, -0.0, 5.5], [-7.91, 2.74, 5.5], [-7.91, -2.74, 5.5], [-6.328, 0.0, 5.5], [-4.746, 2.74, 5.5], [-4.746, -2.74, 5.5], [-3.164, 0.0, 5.5], [-0.0, -0.0, 5.5], [-27.837, -0.073, 16.459], [-24.008, -2.142, 16.49], [-29.666, 3.264, 16.464], [-24.108, 2.238, 16.467], [-29.806, -3.336, 16.463], [-35.436, 0.084, 16.464], [-31.634, 0.01, 16.569], [-29.255, 0.851, 20.378], [-25.161, 0.07, 20.325], [-21.129, -0.699, 20.272], [-26.547, 3.934, 20.303], [-31.91, -2.291, 20.38], [-27.791, -3.061, 20.199], [-33.299, 1.586, 20.392], [-31.04, 2.39, 23.851], [-26.973, 1.607, 23.851], [-22.905, 0.824, 23.851], [-18.837, 0.041, 23.851], [-33.752, -0.742, 23.851], [-29.684, -1.524, 23.851], [-25.617, -2.307, 23.851], [-27.425, -0.742, 27.353], [-23.357, -1.524, 27.353], [-28.781, 3.173, 27.353], [-24.713, 2.39, 27.353], [-30.137, -3.873, 27.353], [-35.56, 0.824, 27.353], [-31.492, 0.041, 27.353]]}, "structure_relaxed_by_DFT": {"cell_angstrom": [[-9.492, 5.48, 0.0], [-9.492, -5.48, 0.0], [0.0, 0.0, 32.853]], "elements": ["B", "B", "B", "B", "B", "B", "B", "B", "B", "B", "B", "B", "B", "B", "B", "B", "B", "B", "B", "B", "B", "B", "B", "B", "Zr", "Zr", "Zr", "Zr", "Zr", "Zr", "Zr", "Zr", "Zr", "Zr", "Zr", "Zr", "B", "B", "B", "B", "B", "B", "B", "B", "B", "B", "B", "B", "B", "B", "B", "B", "B", "B", "B", "B", "B", "B", "B", "B", "Zr", "Zr", "Zr", "Zr", "Zr", "Zr", "Zr", "Zr", "Zr", "Zr", "Zr", "Zr", "B", "B", "B", "B", "B", "B", "B", "B", "B", "B", "B", "B", "B", "B", "B", "B", "B", "B", "B", "B", "B", "B", "B", "B", "Zr", "Zr", "Zr", "Zr", "Zr", "Zr", "Zr", "Zr", "Zr", "Zr", "Zr", "Zr", "Sr", "Sr", "Sr", "Sr", "Sr", "Sr", "Sr", "Sr", "Sr", "Sr", "Sr", "Sr", "Sr", "Sr", "Sr", "Sr", "Sr", "Sr", "Sr", "Sr", "Sr", "Sr", "Sr", "Sr", "Sr", "Sr", "Sr", "Sr"], "positions_angstrom": [[-15.847, -1.837, 14.252], [-12.657, -1.866, 14.349], [-11.037, 0.932, 14.346], [-11.076, -4.591, 14.157], [-9.468, -1.845, 14.253], [-7.891, 0.926, 14.17], [-17.421, 0.928, 14.153], [-6.347, -1.818, 14.171], [-4.744, 0.891, 14.172], [-14.271, 0.935, 14.348], [-12.65, 3.682, 14.252], [-9.469, 3.663, 14.155], [-14.273, -0.931, 14.349], [-11.039, -0.935, 14.348], [-9.463, 1.836, 14.25], [-9.47, -3.662, 14.172], [-7.89, -0.928, 14.157], [-6.349, 1.817, 14.158], [-15.841, 1.847, 14.249], [-4.743, -0.89, 14.156], [-3.169, 1.798, 14.252], [-12.653, 1.867, 14.346], [-11.076, 4.588, 14.172], [-7.928, 4.553, 14.171], [-15.805, 0.001, 12.534], [-12.655, -0.0, 12.61], [-11.079, 2.726, 12.534], [-11.082, -2.728, 12.535], [-9.506, -0.002, 12.534], [-7.909, 2.74, 12.482], [-7.91, -2.74, 12.482], [-6.328, -0.0, 12.488], [-4.74, 2.753, 12.535], [-14.229, 2.728, 12.534], [-3.164, -0.0, 12.483], [-9.492, 5.48, 12.488], [-6.321, 3.657, 10.741], [-12.656, -1.818, 10.752], [-11.081, 0.908, 10.752], [-1.584, 0.918, 10.73], [-9.499, -1.823, 10.741], [-7.915, 0.912, 10.731], [-7.905, -4.568, 10.73], [-6.324, -1.83, 10.732], [-4.744, 0.918, 10.732], [-14.23, 0.909, 10.752], [-3.164, -1.835, 10.741], [-9.495, 3.649, 10.73], [-14.23, -0.909, 10.752], [-11.081, -0.909, 10.752], [-9.499, 1.822, 10.74], [-9.495, -3.65, 10.731], [-7.914, -0.912, 10.73], [-6.324, 1.83, 10.73], [-6.321, -3.657, 10.741], [-4.744, -0.918, 10.73], [-3.164, 1.835, 10.741], [-12.655, 1.818, 10.752], [-1.583, -0.918, 10.731], [-7.905, 4.568, 10.731], [-15.82, 0.0, 8.962], [-12.656, 0.0, 8.962], [-11.074, 2.74, 8.962], [-11.074, -2.74, 8.962], [-9.492, 0.0, 8.962], [-7.91, 2.74, 8.962], [-7.91, -2.74, 8.962], [-6.328, 0.0, 8.962], [-4.746, 2.74, 8.962], [-4.746, -2.74, 8.962], [-3.164, 0.0, 8.962], [0.0, 0.0, 8.962], [-15.819, -1.826, 7.189], [-12.655, -1.826, 7.189], [-11.074, 0.914, 7.189], [-11.074, -4.566, 7.189], [-9.492, -1.826, 7.189], [-7.91, 0.914, 7.189], [-7.91, -4.566, 7.189], [-6.328, -1.826, 7.189], [-4.746, 0.914, 7.189], [-14.237, 0.914, 7.189], [-3.164, -1.826, 7.189], [-9.492, 3.654, 7.189], [-14.238, -0.914, 7.189], [-11.074, -0.914, 7.189], [-9.493, 1.826, 7.189], [-9.493, -3.654, 7.189], [-7.911, -0.914, 7.189], [-6.329, 1.826, 7.189], [-6.329, -3.654, 7.189], [-4.747, -0.914, 7.189], [-3.165, 1.826, 7.189], [-12.656, 1.826, 7.189], [-1.583, -0.914, 7.189], [-7.911, 4.566, 7.189], [-15.82, 0.0, 5.5], [-12.656, 0.0, 5.5], [-11.074, 2.74, 5.5], [-11.074, -2.74, 5.5], [-9.492, 0.0, 5.5], [-7.91, 2.74, 5.5], [-7.91, -2.74, 5.5], [-6.328, 0.0, 5.5], [-4.746, 2.74, 5.5], [-4.746, -2.74, 5.5], [-3.164, 0.0, 5.5], [-0.0, 0.0, 5.5], [-27.779, -0.075, 16.527], [-24.006, -2.098, 16.529], [-29.634, 3.284, 16.522], [-24.133, 2.195, 16.525], [-29.792, -3.364, 16.518], [-35.473, 0.093, 16.511], [-31.632, 0.007, 16.552], [-29.296, 0.835, 20.321], [-25.196, 0.041, 20.291], [-21.163, -0.7, 20.256], [-26.567, 3.907, 20.251], [-31.948, -2.282, 20.316], [-27.859, -3.086, 20.24], [-33.314, 1.574, 20.332], [-31.036, 2.394, 23.83], [-26.968, 1.611, 23.83], [-22.9, 0.828, 23.83], [-18.832, 0.045, 23.83], [-33.748, -0.738, 23.83], [-29.68, -1.52, 23.83], [-25.612, -2.303, 23.83], [-27.42, -0.738, 27.332], [-23.352, -1.52, 27.332], [-28.776, 3.177, 27.332], [-24.708, 2.394, 27.332], [-30.132, -3.869, 27.332], [-35.556, 0.828, 27.332], [-31.488, 0.045, 27.332]]}, "work_of_adhesion_is_capped": "The calculated work to part is larger than the metal's own work of cohesion, so the work of adhesion is the latter. The work to part is the interface's, and a margin of under about 0.1 J/m² doesn't settle which would break first.", "notes_on_the_results": {"warnings": ["The first layer's atoms have moved sideways against one another by 0.7 Å in rms, so that layer has turned or rearranged under the rest of the film, and the results are for that structure. In PET-MAD this placing takes 2.73 J/m² to part, against a median of 2.73 for all 16."]}, "run_times": ["search of a film's placings with PET-MAD (136 atoms): 116 s on 16 vCPUs (AMD EPYC).", "r²SCAN+rVV10 relaxation of a slab, 5 runs (28 to 136 atoms): 42 to 556 s each on 16 vCPUs (AMD EPYC, Intel Xeon)."]}